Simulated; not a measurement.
{"formula": "Cs2AgYBr6", "space_group": "Fm-3m", "property": "refractive index and optical absorption", "method": {"name": "r²SCAN+rVV10 by independent particles, moved to HSE06's gap, without excitons, local fields, phonons or spin–orbit coupling", "program": "dft", "known_error": "In our tests on 54 crystals with direct gaps over 1.2 eV, it missed the refractive index measured below the gap by 3% on average, while Abbe numbers were about a quarter too high, and absorption near the edge was often only half the measured."}, "notes": ["The onsets rest on HSE06's gap, which is too narrow in such halides, and leave out excitons, which lower a real edge and so take back part of that error. In our tests on five, that gap lay from 1.5 eV under the measured edge of absorption to 0.3 above it.", "The remaining notes are on the crystal's structure and ground state.", "r²SCAN+rVV10 puts Cu's and Ag's filled d levels too high, so such a compound's gap is typically 1 to 2 eV too narrow, and can close."], "caution": "Some of these results are doubtful; see the notes after them.", "values": {"refractive_index_at_long_wavelengths": 1.83, "electronic_permittivity": 3.36, "refractive_index_at_589_nm": 1.87, "abbe_number": 30, "onset_of_direct_absorption_at_1_per_μm_eV": 5.08, "onset_above_band_gap_eV": 0.41, "onset_of_direct_absorption_at_10_per_μm_eV": 5.17, "direct_absorption_at_589_nm_per_μm": 0, "efficiency_of_an_ideal_solar_cell_0.5_μm_thick_by_direct_absorption_percent": 0.0}, "structure": {"cell": {"a": 11.155}, "sites": [["Cs", "8c", 0.25, 0.25, 0.25], ["Ag", "4a", 0, 0, 0], ["Y", "4b", 0.5, 0.5, 0.5], ["Br", "24e", 0.2518, 0, 0]], "relaxed_in": "r²SCAN+rVV10", "starting_structure": "a calculated one from the Materials Project"}, "ground_state": {"method": "r²SCAN+rVV10", "program": "dft", "energy_above_hull_meV_per_atom": 0, "magnetic_order": "none"}, "notes_on_the_results": {"notes": ["Every transition is moved up by 0.91 eV, which makes the least direct gap 5.08 eV, as in HSE06. The band gap in HSE06 is 4.67 eV, and without phonons nothing is absorbed between the two.", "The transition across r²SCAN+rVV10's least direct gap, at L, is allowed: its Kane energy 2|p|²/m is 1.12 eV, as a mean over polarisations. That is summed over the 2 transitions within about 0.03 eV of the lowest.", "Up to 12 eV, the mean ε₂, smoothed by 0.1 eV, has peaks of 1.6 at 5.4 eV, 6.5 at 6.4 eV, 3.8 at 7.0 eV and 4.2 at 8.4 eV.", "Spin–orbit coupling, which is left out, narrows the band gap by 0.08 eV, and may move the onsets by as much."]}, "run_times": {"this_property": ["HSE06 single point with band energies (10 atoms, 16 k-points, bands at 2 k-points): 10 s on 16 vCPUs (Intel Xeon).", "r²SCAN+rVV10 single point with independent-particle optics (10 atoms, 4×4×4 k-mesh, 110 bands, k·p interpolation between the k-points): 37 s on 4 vCPUs (Intel Xeon).", "r²SCAN+rVV10 single point with independent-particle optics (10 atoms, 4×4×4 k-mesh, 1 k-point for the optics, 34 empty bands): 35 s on 4 vCPUs (Intel Xeon).", "Together these used 7.5 vCPU-minutes."]}}